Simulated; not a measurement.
{"material": "Cr₃Ga on ZnS(110)", "family": "metallic compounds on III–V and II–VI semiconductors", "design": {"semiconductor": "ZnS", "face": "(110)", "contact": "Cr3Ga"}, "name": "Cr₃Ga on ZnS(110)", "semiconductor": "ZnS", "semiconductor_face": "(110)", "contact": "Cr3Ga", "contact_structure": "relaxed from COD 1524415", "contact_space_group": "Pm-3n", "spin": "none, so any magnetic order is left out", "terminating_element": null, "segregated_element": null, "method": "Periodic cells of alternating semiconductor and contact, each with two interfaces and its own orientation of the contact, which takes the strain. The learned potential PET-MAD chose each cell's endings and arrangement. Our DFT code then relaxed all but the semiconductor's middle in r²SCAN (PAW, 480 eV). A barrier joins r²SCAN's Fermi level to the bulk's HSE06 band edges through the electrostatic potential in that middle, with spin–orbit coupling in the valence edge. It and the interface energy are means of the cell's two interfaces. The interface energy is against the bulk semiconductor and the strained contact, whose strain energy is the learned potential's, at the chemical potentials given, which are in the middle of any range that is left free, and against the pure element for any added atoms. That with no reservoir has each cell at the potentials that favour it least, of those that the two crystals allow. A relaxation has settled once its forces are under 0.12 eV/Å and the next step promises under 0.03 eV, or once they are under 0.35 eV/Å and two steps have gained under 0.03 eV.", "check_against_measurements": {"summary": "This method failed its comparison with measurements on such contacts. Against 47 published barriers of cleanly laid contacts on III–V crystals, nearly all pure metals and two on an antimony-covered face, it was 0.30 eV off (root mean square), and 0.19 eV too low on average. The difference between two contacts on one crystal was 0.22 eV off, which is worse than the 0.17 eV of predicting none, though the difference between two semiconductors under one metal did beat that. These compounds, the ordered alloys and interface energies are unchecked. So these values are this method's, and aren't known to be a real contact's.", "properties": {}}, "notes": ["every interface is clean and at 0 K; the search lets the outer 3 to 4 Å of each crystal mix, which for a reactive metal can take up most or all of the contact, as that may be only 11 Å thick", "the search is short and can miss the lowest arrangement, and the barriers have no image lowering or band bending", "the k-mesh is shifted to leave out the zone's centre, so states at a band's very edge aren't sampled; a negative barrier means that the Fermi level lies in the band, and its size is rough", "VASP supplied the band edges' small steps from the k-mesh to the true extrema, and the spin–orbit shift", "the comparison with measurements above has no II–VI crystal; in a separate one, electron barriers on ZnS, ZnTe and CdTe were nearly 0.4 eV too low"], "caution": "Some of these results are doubtful; see the notes after them.", "electron_barrier_eV": 1.52, "hole_barrier_eV": 1.84, "hse06_band_gap_eV": 3.36, "interface_energy_J_per_m2": 1.64, "interface_energy_with_no_reservoir_J_per_m2": 2.37, "values_are": "means over the cells", "cells_without_a_result": 0, "barrier_standard_error_eV": 0.26, "barrier_standard_error_is": "from the difference between a cell's two interfaces", "chemical_potentials_against_the_elements_eV": {"Zn": -0.98, "S": -0.98, "Cr": -0.03, "Ga": -0.1}, "cells": [{"contact_face": "(110)", "contact_strains_percent": [2.5, 2.5], "area_angstrom2": 61.6, "formula": "Cr49Ga16S41Zn36", "electron_barrier_eV": 1.54, "hole_barrier_eV": 1.82, "interface_energy_J_per_m2": 1.69, "rough_electron_barriers_at_the_semiconductors_upper_and_lower_faces_from_the_field_in_its_middle_eV": [1.09, 1.99], "k_mesh": [4, 4, 1], "largest_force_eV_per_angstrom": 0.049, "relaxation_settled": true, "thickest_mixed_layer_angstrom": 0.3, "contact_atoms": 65, "contact_atoms_over_3.6_angstrom_from_the_semiconductors": 39, "structure_from_the_learned_potential": {"lattice_angstrom": [[3.81, 5.388, 0.0], [-7.62, 5.388, 0.0], [0.857, -1.37, 37.704]], "species": ["Cr", "Cr", "Cr", "Cr", "Cr", "Cr", "Cr", "Cr", "Cr", "Cr", "Cr", "Cr", "Ga", "Ga", "Ga", "Ga", "Cr", "Cr", "Cr", "Cr", "S", "Zn", "S", "S", "Zn", "S", "S", "S", "S", "Zn", "Zn", "Zn", "Zn", "Zn", "Zn", "S", "S", "S", "S", "S", "S", "Zn", "Zn", "Zn", "S", "S", "S", "Zn", "Zn", "Zn", "S", "S", "S", "Zn", "Zn", "Zn", "S", "S", "S", "Zn", "Zn", "Zn", "S", "S", "S", "Zn", "Zn", "Zn", "S", "S", "S", "Zn", "Zn", "Zn", "S", "S", "S", "Zn", "Zn", "Zn", "S", "S", "S", "Zn", "Zn", "Zn", "Zn", "Zn", "Zn", "S", "S", "S", "S", "S", "S", "Zn", "Cr", "Cr", "S", "Cr", "Cr", "Cr", "Cr", "Cr", "Cr", "Cr", "Ga", "Ga", "Ga", "Ga", "Cr", "Cr", "Cr", "Cr", "Cr", "Cr", "Cr", "Cr", "Cr", "Cr", "Cr", "Cr", "Ga", "Ga", "Ga", "Ga", "Cr", "Cr", "Cr", "Cr", "Cr", "Cr", "Cr", "Cr", "Cr", "Cr", "Cr", "Cr", "Ga", "Ga", "Ga", "Ga"], "cartesian_positions_angstrom": [[-1.306, 8.365, -16.299], [2.476, 5.691, -16.245], [-0.358, 5.688, -16.231], [-4.25, 8.289, -16.194], [1.068, 1.591, -15.457], [-2.739, 4.299, -15.416], [-4.69, 5.65, -15.416], [-0.879, 2.982, -15.406], [1.448, 4.177, -14.662], [0.677, 7.12, -14.668], [-3.12, 9.791, -14.589], [-2.371, 7.019, -14.6], [-0.882, 8.86, -13.862], [-0.846, 0.853, -13.798], [-0.804, 5.214, -13.782], [-4.709, 7.656, -13.704], [-3.305, 5.517, -13.375], [0.421, 2.941, -13.322], [-6.134, 5.512, -13.044], [-2.17, 3.301, -13.005], [1.056, 6.555, -12.481], [-2.389, 7.652, -11.906], [-3.945, 4.295, -11.571], [-3.633, 9.697, -11.391], [-5.573, 8.189, -11.33], [-0.38, 3.684, -11.368], [-1.896, 6.767, -9.714], [1.85, 6.677, -9.483], [-5.649, 6.838, -9.481], [-0.019, 5.372, -9.53], [-3.777, 5.437, -9.467], [-3.824, 10.923, -9.405], [-1.895, 8.069, -7.72], [-1.932, 2.599, -7.636], [-5.703, 8.172, -7.564], [-3.803, 4.036, -7.644], [-0.056, 4.012, -7.62], [-3.762, 9.45, -7.598], [-1.905, 6.753, -5.758], [-5.703, 6.75, -5.711], [-1.917, 1.326, -5.676], [-3.803, 5.39, -5.73], [-7.61, 5.407, -5.7], [-0.017, 5.38, -5.73], [-3.81, 4.041, -3.81], [-3.81, 9.429, -3.81], [0.0, 4.041, -3.81], [-1.905, 8.082, -3.81], [-5.715, 8.082, -3.81], [-1.905, 2.694, -3.81], [-1.905, 6.735, -1.905], [-5.715, 6.735, -1.905], [-1.905, 1.347, -1.905], [-3.81, 5.388, -1.905], [-3.81, 10.776, -1.905], [0.0, 5.388, -1.905], [-3.81, 4.041, 0.0], [-3.81, 9.429, 0.0], [0.0, 4.041, 0.0], [-1.905, 8.082, 0.0], [-5.715, 8.082, 0.0], [-1.905, 2.694, 0.0], [-1.905, 6.735, 1.905], [-5.715, 6.735, 1.905], [-1.905, 1.347, 1.905], [-3.81, 5.388, 1.905], [-7.62, 5.388, 1.905], [0.0, 5.388, 1.905], [-3.81, 4.041, 3.81], [-3.81, 9.429, 3.81], [0.0, 4.041, 3.81], [-1.905, 8.082, 3.81], [-5.715, 8.082, 3.81], [-1.905, 2.694, 3.81], [-1.906, 6.749, 5.765], [-5.716, 6.717, 5.678], [-1.904, 1.361, 5.743], [-3.807, 5.377, 5.724], [-7.622, 5.388, 5.698], [-0.002, 5.403, 5.696], [-3.83, 9.391, 7.581], [-0.014, 4.064, 7.61], [-3.783, 4.054, 7.683], [-5.739, 8.053, 7.574], [-1.902, 8.137, 7.639], [-1.893, 2.708, 7.655], [-3.737, 10.791, 9.394], [-0.002, 5.452, 9.434], [-3.856, 5.539, 9.467], [-5.739, 6.771, 9.436], [1.941, 6.696, 9.542], [-1.896, 6.875, 9.772], [-0.206, 4.355, 11.547], [-3.834, 9.743, 11.556], [-3.928, 4.301, 11.584], [-1.851, 1.596, 11.821], [-1.786, 8.002, 11.92], [-2.248, 5.947, 12.036], [-5.953, 7.193, 12.295], [1.783, 4.145, 12.867], [-3.77, 7.927, 12.988], [-0.234, 6.158, 13.046], [-3.378, 2.987, 13.452], [-7.15, 5.554, 13.473], [-4.453, 5.618, 13.473], [-0.356, 3.013, 13.491], [1.972, 6.326, 14.27], [-1.913, 8.935, 14.361], [-1.957, 4.943, 14.402], [-5.748, 7.642, 14.597], [0.467, 4.289, 15.079], [-4.261, 9.712, 15.119], [-3.394, 6.918, 15.139], [-0.38, 7.023, 15.182], [-1.888, 2.914, 15.92], [-3.861, 4.28, 15.94], [-5.722, 5.549, 15.954], [-0.076, 1.578, 15.963], [-5.217, 8.329, 16.86], [-1.435, 5.647, 16.789], [-2.393, 8.306, 16.778], [1.446, 5.668, 16.746], [-3.811, 10.351, 17.548], [0.012, 7.669, 17.558], [-3.83, 6.277, 17.55], [0.01, 3.633, 17.501], [-6.202, 6.99, 18.287], [-2.359, 4.3, 18.275], [-5.262, 4.259, 18.29], [-1.418, 1.606, 18.264], [-1.916, 6.971, 19.112], [1.895, 4.29, 19.111], [-3.811, 8.315, 19.116], [-0.005, 5.627, 19.107], [-7.153, 5.598, 19.958], [-3.35, 2.939, 19.938], [-4.281, 5.649, 19.964], [-0.463, 2.975, 19.906], [-5.743, 7.656, 20.667], [-1.904, 4.95, 20.694], [-1.923, 8.974, 20.691], [1.923, 6.335, 20.643]]}, "structure_relaxed_in_r2scan": {"lattice_angstrom": [[3.81, 5.388, 0.0], [-7.62, 5.388, 0.0], [0.851, -1.359, 37.728]], "species": ["Cr", "Cr", "Cr", "Cr", "Cr", "Cr", "Cr", "Cr", "Cr", "Cr", "Cr", "Cr", "Ga", "Ga", "Ga", "Ga", "Cr", "Cr", "Cr", "Cr", "S", "Zn", "S", "S", "Zn", "S", "S", "S", "S", "Zn", "Zn", "Zn", "Zn", "Zn", "Zn", "S", "S", "S", "S", "S", "S", "Zn", "Zn", "Zn", "S", "S", "S", "Zn", "Zn", "Zn", "S", "S", "S", "Zn", "Zn", "Zn", "S", "S", "S", "Zn", "Zn", "Zn", "S", "S", "S", "Zn", "Zn", "Zn", "S", "S", "S", "Zn", "Zn", "Zn", "S", "S", "S", "Zn", "Zn", "Zn", "S", "S", "S", "Zn", "Zn", "Zn", "Zn", "Zn", "Zn", "S", "S", "S", "S", "S", "S", "Zn", "Cr", "Cr", "S", "Cr", "Cr", "Cr", "Cr", "Cr", "Cr", "Cr", "Ga", "Ga", "Ga", "Ga", "Cr", "Cr", "Cr", "Cr", "Cr", "Cr", "Cr", "Cr", "Cr", "Cr", "Cr", "Cr", "Ga", "Ga", "Ga", "Ga", "Cr", "Cr", "Cr", "Cr", "Cr", "Cr", "Cr", "Cr", "Cr", "Cr", "Cr", "Cr", "Ga", "Ga", "Ga", "Ga"], "cartesian_positions_angstrom": [[-1.297, 8.359, -16.283], [2.462, 5.713, -16.21], [-0.366, 5.701, -16.252], [-4.247, 8.298, -16.175], [1.029, 1.582, -15.45], [-2.744, 4.314, -15.408], [-4.694, 5.628, -15.406], [-0.892, 2.969, -15.355], [1.464, 4.187, -14.656], [0.675, 7.1, -14.674], [-3.132, 9.818, -14.577], [-2.38, 7.042, -14.607], [-0.873, 8.858, -13.859], [-0.87, 0.828, -13.728], [-0.809, 5.231, -13.802], [-4.742, 7.628, -13.717], [-3.301, 5.516, -13.383], [0.435, 2.927, -13.298], [-6.156, 5.472, -13.036], [-2.159, 3.274, -13.008], [1.039, 6.573, -12.446], [-2.435, 7.646, -11.898], [-3.995, 4.295, -11.589], [-3.589, 9.674, -11.315], [-5.534, 8.281, -11.347], [-0.428, 3.669, -11.384], [-1.892, 6.74, -9.715], [1.866, 6.663, -9.468], [-5.648, 6.885, -9.487], [-0.009, 5.346, -9.533], [-3.804, 5.453, -9.464], [-3.784, 10.935, -9.376], [-1.895, 8.059, -7.732], [-1.929, 2.603, -7.633], [-5.693, 8.182, -7.558], [-3.806, 4.031, -7.648], [-0.052, 4.008, -7.61], [-3.75, 9.453, -7.577], [-1.906, 6.749, -5.759], [-5.698, 6.752, -5.707], [-1.915, 1.327, -5.675], [-3.803, 5.383, -5.736], [-7.605, 5.412, -5.694], [-0.017, 5.381, -5.731], [-3.81, 4.041, -3.81], [-3.81, 9.429, -3.81], [0.0, 4.041, -3.81], [-1.905, 8.082, -3.81], [-5.715, 8.082, -3.81], [-1.905, 2.694, -3.81], [-1.905, 6.735, -1.905], [-5.715, 6.735, -1.905], [-1.905, 1.347, -1.905], [-3.81, 5.388, -1.905], [-3.81, 10.776, -1.905], [0.0, 5.388, -1.905], [-3.81, 4.041, 0.0], [-3.81, 9.429, 0.0], [0.0, 4.041, 0.0], [-1.905, 8.082, 0.0], [-5.715, 8.082, 0.0], [-1.905, 2.694, 0.0], [-1.905, 6.735, 1.905], [-5.715, 6.735, 1.905], [-1.905, 1.347, 1.905], [-3.81, 5.388, 1.905], [-7.62, 5.388, 1.905], [0.0, 5.388, 1.905], [-3.81, 4.041, 3.81], [-3.81, 9.429, 3.81], [0.0, 4.041, 3.81], [-1.905, 8.082, 3.81], [-5.715, 8.082, 3.81], [-1.905, 2.694, 3.81], [-1.899, 6.742, 5.762], [-5.708, 6.712, 5.668], [-1.897, 1.351, 5.734], [-3.802, 5.375, 5.723], [-7.614, 5.384, 5.702], [0.005, 5.396, 5.695], [-3.817, 9.396, 7.589], [0.001, 4.044, 7.598], [-3.771, 4.036, 7.669], [-5.717, 8.049, 7.561], [-1.898, 8.129, 7.64], [-1.88, 2.692, 7.644], [-3.726, 10.785, 9.43], [0.004, 5.432, 9.426], [-3.845, 5.512, 9.466], [-5.718, 6.754, 9.406], [1.941, 6.694, 9.534], [-1.882, 6.862, 9.746], [-0.17, 4.314, 11.541], [-3.883, 9.772, 11.586], [-3.955, 4.323, 11.61], [-1.914, 1.755, 11.789], [-1.751, 7.921, 11.969], [-2.178, 5.935, 12.025], [-5.922, 7.17, 12.305], [1.767, 4.177, 12.898], [-3.782, 7.931, 13.009], [-0.204, 6.112, 13.043], [-3.368, 3.013, 13.475], [-7.231, 5.537, 13.537], [-4.422, 5.65, 13.5], [-0.382, 3.038, 13.511], [1.954, 6.376, 14.292], [-1.913, 8.959, 14.382], [-1.978, 4.985, 14.4], [-5.776, 7.66, 14.608], [0.452, 4.338, 15.119], [-4.28, 9.747, 15.133], [-3.41, 6.984, 15.206], [-0.405, 7.004, 15.2], [-1.923, 2.955, 15.942], [-3.852, 4.307, 15.974], [-5.729, 5.589, 15.976], [-0.074, 1.607, 15.997], [-5.23, 8.327, 16.878], [-1.457, 5.67, 16.772], [-2.41, 8.323, 16.801], [1.435, 5.685, 16.748], [-3.826, 10.367, 17.572], [-0.014, 7.674, 17.572], [-3.835, 6.292, 17.6], [-0.005, 3.67, 17.525], [-6.219, 7.022, 18.319], [-2.38, 4.292, 18.303], [-5.271, 4.288, 18.328], [-1.436, 1.636, 18.291], [-1.916, 6.987, 19.142], [1.89, 4.303, 19.154], [-3.837, 8.339, 19.152], [-0.016, 5.651, 19.153], [-7.153, 5.614, 19.984], [-3.36, 2.974, 19.955], [-4.317, 5.646, 20.024], [-0.482, 2.979, 19.922], [-5.76, 7.668, 20.717], [-1.921, 4.973, 20.725], [-1.943, 8.973, 20.724], [1.921, 6.364, 20.674]]}}, {"contact_face": "(110)", "contact_strains_percent": [-3.4, -3.4], "area_angstrom2": 82.1, "formula": "Cr78Ga30S57Zn49", "electron_barrier_eV": 1.49, "hole_barrier_eV": 1.86, "interface_energy_J_per_m2": 1.59, "rough_electron_barriers_at_the_semiconductors_upper_and_lower_faces_from_the_field_in_its_middle_eV": [1.23, 1.76], "k_mesh": [4, 4, 1], "largest_force_eV_per_angstrom": 0.109, "relaxation_settled": true, "thickest_mixed_layer_angstrom": 1.9, "contact_atoms": 108, "contact_atoms_over_3.6_angstrom_from_the_semiconductors": 76, "structure_from_the_learned_potential": {"lattice_angstrom": [[7.62, 0.0, 0.0], [0.0, 10.776, 0.0], [0.031, -3.091, 41.863]], "species": ["Cr", "Cr", "Cr", "Cr", "Cr", "Cr", "Cr", "Cr", "Cr", "Cr", "Cr", "Cr", "Ga", "Ga", "Cr", "Ga", "Ga", "Ga", "S", "Cr", "Cr", "Cr", "Cr", "Cr", "S", "S", "Ga", "S", "S", "Zn", "S", "S", "S", "Zn", "Zn", "S", "Zn", "Zn", "Zn", "Zn", "Zn", "S", "Zn", "S", "S", "S", "S", "S", "S", "S", "Zn", "Zn", "Zn", "Zn", "S", "S", "S", "S", "Zn", "Zn", "Zn", "Zn", "S", "S", "S", "S", "Zn", "Zn", "Zn", "Zn", "S", "S", "S", "S", "Zn", "Zn", "Zn", "Zn", "S", "S", "S", "S", "Zn", "Zn", "Zn", "Zn", "S", "S", "S", "S", "Zn", "Zn", "Zn", "Zn", "S", "S", "S", "S", "Zn", "Zn", "Zn", "Zn", "S", "S", "S", "S", "Zn", "Zn", "Zn", "Zn", "Zn", "Zn", "S", "Zn", "Zn", "S", "S", "S", "Zn", "S", "Zn", "Zn", "S", "Zn", "S", "S", "Ga", "Ga", "S", "S", "Ga", "Ga", "Ga", "Ga", "S", "S", "Cr", "Cr", "Cr", "Cr", "Cr", "Cr", "Cr", "Cr", "Cr", "Cr", "Cr", "Cr", "Cr", "Cr", "Cr", "Cr", "Cr", "Cr", "Ga", "Ga", "Ga", "Ga", "Ga", "Ga", "Cr", "Cr", "Cr", "Cr", "Cr", "Cr", "Cr", "Cr", "Cr", "Cr", "Cr", "Cr", "Cr", "Cr", "Cr", "Cr", "Cr", "Cr", "Ga", "Ga", "Ga", "Ga", "Ga", "Ga", "Cr", "Cr", "Cr", "Cr", "Cr", "Cr", "Cr", "Cr", "Cr", "Cr", "Cr", "Cr", "Cr", "Cr", "Cr", "Cr", "Cr", "Cr", "Ga", "Ga", "Ga", "Ga", "Ga", "Ga", "Cr", "Cr", "Cr", "Cr", "Cr", "Cr"], "cartesian_positions_angstrom": [[5.529, 5.188, -15.525], [4.246, 6.979, -15.513], [6.822, 3.409, -15.484], [0.451, 1.599, -15.459], [3.016, 8.779, -15.44], [1.744, 10.55, -15.427], [0.383, 5.626, -14.814], [5.54, 9.185, -14.767], [3.108, 4.807, -14.788], [0.558, 8.386, -14.772], [2.946, 1.998, -14.727], [5.646, 1.208, -14.681], [6.309, 7.055, -13.818], [1.281, 3.614, -13.814], [7.186, 10.407, -13.719], [4.775, 3.27, -13.686], [3.899, 10.665, -13.648], [2.185, 6.862, -13.639], [1.398, 0.948, -13.331], [6.715, 4.686, -13.246], [4.179, 8.159, -13.193], [7.014, 2.146, -13.184], [4.39, 5.683, -13.13], [1.714, 9.361, -13.102], [7.504, 9.482, -11.564], [3.457, 9.544, -11.526], [5.799, 7.839, -11.362], [7.619, 3.784, -11.389], [4.003, 4.369, -11.306], [2.199, 3.013, -11.099], [5.685, 1.395, -9.691], [1.862, 6.806, -9.636], [1.931, 1.362, -9.55], [7.54, 10.853, -9.6], [3.871, 10.84, -9.472], [5.79, 6.726, -9.374], [0.118, 5.381, -9.409], [3.728, 5.561, -9.327], [5.696, 2.597, -7.73], [1.865, 8.034, -7.698], [1.918, 2.688, -7.594], [0.036, 9.504, -7.665], [5.761, 8.191, -7.534], [3.79, 9.412, -7.644], [7.602, 3.98, -7.595], [3.824, 4.03, -7.592], [5.722, 6.741, -5.713], [5.709, 1.351, -5.732], [1.897, 6.747, -5.73], [1.915, 1.338, -5.708], [-0.004, 0.012, -5.717], [0.007, 5.382, -5.715], [3.818, -0.012, -5.725], [3.801, 5.396, -5.702], [0.0, 9.429, -3.81], [0.0, 4.041, -3.81], [3.81, 9.429, -3.81], [3.81, 4.041, -3.81], [1.905, 2.694, -3.81], [1.905, 8.082, -3.81], [5.715, 2.694, -3.81], [5.715, 8.082, -3.81], [1.905, 1.347, -1.905], [1.905, 6.735, -1.905], [5.715, 1.347, -1.905], [5.715, 6.735, -1.905], [3.81, 5.388, -1.905], [3.81, 0.0, -1.905], [7.62, 5.388, -1.905], [7.62, 0.0, -1.905], [3.81, 4.041, 0.0], [3.81, 9.429, 0.0], [0.0, 4.041, 0.0], [0.0, 9.429, 0.0], [5.715, 8.082, 0.0], [5.715, 2.694, 0.0], [1.905, 8.082, 0.0], [1.905, 2.694, 0.0], [5.715, 6.735, 1.905], [5.715, 1.347, 1.905], [1.905, 6.735, 1.905], [1.905, 1.347, 1.905], [0.0, 0.0, 1.905], [0.0, 5.388, 1.905], [3.81, 0.0, 1.905], [3.81, 5.388, 1.905], [0.0, 9.429, 3.81], [0.0, 4.041, 3.81], [3.81, 9.429, 3.81], [3.81, 4.041, 3.81], [1.905, 2.694, 3.81], [1.905, 8.082, 3.81], [5.715, 2.694, 3.81], [5.715, 8.082, 3.81], [1.903, 1.33, 5.704], [1.899, 6.74, 5.73], [5.712, 1.348, 5.725], [5.718, 6.729, 5.713], [3.805, 5.392, 5.703], [3.813, -0.008, 5.718], [0.002, 5.376, 5.723], [-0.007, -0.001, 5.7], [3.789, 4.029, 7.602], [7.615, 9.439, 7.621], [0.013, 4.029, 7.646], [3.81, 9.432, 7.644], [5.71, 8.083, 7.604], [5.707, 2.703, 7.621], [1.905, 8.081, 7.635], [1.905, 2.658, 7.6], [7.576, 10.857, 9.464], [3.792, 5.371, 9.505], [5.706, 6.683, 9.467], [7.61, 5.355, 9.591], [3.859, 10.684, 9.622], [1.89, 6.748, 9.563], [5.681, 1.374, 9.564], [1.934, 1.296, 9.541], [1.899, 3.055, 10.987], [7.546, 9.314, 11.267], [5.68, 2.915, 11.29], [2.024, 8.199, 11.364], [3.782, 4.172, 11.464], [5.564, 7.774, 11.486], [7.623, 4.108, 11.546], [3.915, 9.443, 11.573], [6.819, 9.712, 13.322], [5.401, 6.08, 13.416], [5.538, 2.042, 13.63], [1.802, 7.42, 13.659], [7.278, 7.429, 14.693], [6.37, 4.08, 14.674], [4.786, 10.87, 14.695], [3.853, 7.556, 14.77], [2.465, 3.913, 14.997], [1.123, 0.303, 15.019], [4.3, 2.537, 15.602], [1.776, 8.86, 15.624], [6.867, 1.673, 15.608], [1.754, 6.087, 15.636], [6.739, 9.664, 15.667], [4.39, 5.28, 15.694], [0.522, 3.918, 16.465], [3.03, 0.267, 16.469], [1.768, 2.114, 16.461], [6.84, 5.722, 16.542], [4.297, 9.272, 16.545], [5.576, 7.472, 16.603], [5.57, 3.442, 17.101], [0.507, 7.948, 17.127], [5.59, 0.761, 17.12], [3.019, 7.012, 17.15], [0.481, 10.634, 17.221], [3.045, 4.342, 17.228], [6.233, 9.309, 18.13], [1.148, 5.707, 18.116], [3.689, 2.091, 18.074], [2.373, 9.26, 18.11], [4.916, 5.656, 18.144], [7.464, 2.105, 18.077], [4.288, 10.626, 18.944], [6.838, 7.034, 18.952], [1.767, 3.431, 18.942], [4.308, 7.937, 18.956], [6.862, 4.343, 18.942], [1.762, 0.758, 18.935], [3.028, 5.689, 19.759], [5.573, 2.094, 19.732], [0.495, 9.281, 19.756], [1.765, 7.484, 19.757], [4.299, 3.872, 19.748], [6.847, 0.315, 19.744], [3.036, 9.733, 20.534], [5.582, 6.145, 20.542], [0.497, 2.544, 20.523], [5.57, 8.828, 20.543], [0.49, 5.237, 20.535], [3.032, 1.646, 20.526], [3.669, 7.486, 21.407], [6.21, 3.891, 21.386], [1.129, 0.3, 21.395], [7.483, 7.488, 21.401], [2.397, 3.892, 21.392], [4.936, 0.296, 21.39], [1.765, 8.834, 22.26], [4.307, 5.24, 22.244], [6.84, 1.643, 22.239], [1.767, 6.14, 22.253], [4.302, 2.543, 22.231], [6.84, 9.728, 22.256], [0.494, 3.901, 23.034], [3.029, 0.286, 23.046], [5.577, 7.49, 23.053], [6.849, 5.689, 23.039], [1.764, 2.095, 23.035], [4.301, 9.278, 23.062], [0.482, 7.937, 23.858], [3.032, 4.339, 23.837], [5.572, 0.742, 23.828], [3.052, 7.047, 23.868], [5.58, 3.452, 23.831], [0.499, 10.626, 23.856], [1.151, 5.704, 24.688], [3.682, 2.091, 24.659], [6.205, 9.295, 24.718], [4.937, 5.682, 24.685], [7.47, 2.098, 24.663], [2.385, 9.264, 24.72], [6.862, 7.052, 25.557], [1.794, 3.461, 25.539], [4.288, 10.618, 25.595], [6.843, 4.345, 25.524], [1.753, 0.754, 25.516], [4.296, 7.911, 25.584]]}, "structure_relaxed_in_r2scan": {"lattice_angstrom": [[7.62, 0.0, 0.0], [0.0, 10.776, 0.0], [0.04, -3.07, 41.92]], "species": ["Cr", "Cr", "Cr", "Cr", "Cr", "Cr", "Cr", "Cr", "Cr", "Cr", "Cr", "Cr", "Ga", "Ga", "Cr", "Ga", "Ga", "Ga", "S", "Cr", "Cr", "Cr", "Cr", "Cr", "S", "S", "Ga", "S", "S", "Zn", "S", "S", "S", "Zn", "Zn", "S", "Zn", "Zn", "Zn", "Zn", "Zn", "S", "Zn", "S", "S", "S", "S", "S", "S", "S", "Zn", "Zn", "Zn", "Zn", "S", "S", "S", "S", "Zn", "Zn", "Zn", "Zn", "S", "S", "S", "S", "Zn", "Zn", "Zn", "Zn", "S", "S", "S", "S", "Zn", "Zn", "Zn", "Zn", "S", "S", "S", "S", "Zn", "Zn", "Zn", "Zn", "S", "S", "S", "S", "Zn", "Zn", "Zn", "Zn", "S", "S", "S", "S", "Zn", "Zn", "Zn", "Zn", "S", "S", "S", "S", "Zn", "Zn", "Zn", "Zn", "Zn", "Zn", "S", "Zn", "Zn", "S", "S", "S", "Zn", "S", "Zn", "Zn", "S", "Zn", "S", "S", "Ga", "Ga", "S", "S", "Ga", "Ga", "Ga", "Ga", "S", "S", "Cr", "Cr", "Cr", "Cr", "Cr", "Cr", "Cr", "Cr", "Cr", "Cr", "Cr", "Cr", "Cr", "Cr", "Cr", "Cr", "Cr", "Cr", "Ga", "Ga", "Ga", "Ga", "Ga", "Ga", "Cr", "Cr", "Cr", "Cr", "Cr", "Cr", "Cr", "Cr", "Cr", "Cr", "Cr", "Cr", "Cr", "Cr", "Cr", "Cr", "Cr", "Cr", "Ga", "Ga", "Ga", "Ga", "Ga", "Ga", "Cr", "Cr", "Cr", "Cr", "Cr", "Cr", "Cr", "Cr", "Cr", "Cr", "Cr", "Cr", "Cr", "Cr", "Cr", "Cr", "Cr", "Cr", "Ga", "Ga", "Ga", "Ga", "Ga", "Ga", "Cr", "Cr", "Cr", "Cr", "Cr", "Cr"], "cartesian_positions_angstrom": [[5.523, 5.184, -15.545], [4.25, 6.953, -15.522], [6.802, 3.386, -15.502], [0.422, 1.588, -15.47], [3.007, 8.767, -15.445], [1.742, 10.525, -15.408], [0.39, 5.604, -14.828], [5.544, 9.162, -14.785], [3.118, 4.813, -14.779], [0.532, 8.38, -14.788], [2.941, 1.927, -14.756], [5.633, 1.17, -14.754], [6.288, 7.009, -13.81], [1.31, 3.567, -13.877], [7.124, 10.368, -13.722], [4.768, 3.225, -13.731], [3.997, 10.671, -13.567], [2.133, 6.856, -13.625], [1.396, 0.923, -13.329], [6.75, 4.621, -13.241], [4.154, 8.153, -13.204], [7.024, 2.162, -13.267], [4.317, 5.624, -13.158], [1.726, 9.362, -13.143], [7.529, 9.496, -11.541], [3.444, 9.557, -11.508], [5.803, 7.91, -11.4], [7.61, 3.777, -11.32], [3.978, 4.332, -11.308], [2.153, 3.033, -11.027], [5.696, 1.4, -9.675], [1.864, 6.816, -9.624], [1.944, 1.347, -9.51], [7.553, 10.864, -9.576], [3.896, 10.839, -9.446], [5.785, 6.775, -9.402], [0.102, 5.392, -9.443], [3.746, 5.581, -9.356], [5.702, 2.618, -7.729], [1.87, 8.035, -7.692], [1.919, 2.708, -7.582], [0.041, 9.5, -7.65], [5.765, 8.198, -7.53], [3.793, 9.41, -7.622], [7.604, 4.001, -7.597], [3.828, 4.048, -7.602], [5.723, 6.742, -5.71], [5.71, 1.356, -5.728], [1.9, 6.745, -5.721], [1.916, 1.345, -5.7], [-0.003, 0.02, -5.717], [0.008, 5.387, -5.718], [3.82, -0.003, -5.723], [3.804, 5.398, -5.709], [0.0, 9.429, -3.81], [0.0, 4.041, -3.81], [3.81, 9.429, -3.81], [3.81, 4.041, -3.81], [1.905, 2.694, -3.81], [1.905, 8.082, -3.81], [5.715, 2.694, -3.81], [5.715, 8.082, -3.81], [1.905, 1.347, -1.905], [1.905, 6.735, -1.905], [5.715, 1.347, -1.905], [5.715, 6.735, -1.905], [3.81, 5.388, -1.905], [3.81, 0.0, -1.905], [7.62, 5.388, -1.905], [7.62, 0.0, -1.905], [3.81, 4.041, 0.0], [3.81, 9.429, 0.0], [0.0, 4.041, 0.0], [0.0, 9.429, 0.0], [5.715, 8.082, 0.0], [5.715, 2.694, 0.0], [1.905, 8.082, 0.0], [1.905, 2.694, 0.0], [5.715, 6.735, 1.905], [5.715, 1.347, 1.905], [1.905, 6.735, 1.905], [1.905, 1.347, 1.905], [0.0, 0.0, 1.905], [0.0, 5.388, 1.905], [3.81, 0.0, 1.905], [3.81, 5.388, 1.905], [0.0, 9.429, 3.81], [0.0, 4.041, 3.81], [3.81, 9.429, 3.81], [3.81, 4.041, 3.81], [1.905, 2.694, 3.81], [1.905, 8.082, 3.81], [5.715, 2.694, 3.81], [5.715, 8.082, 3.81], [1.904, 1.33, 5.704], [1.899, 6.744, 5.729], [5.712, 1.347, 5.72], [5.717, 6.731, 5.71], [3.803, 5.396, 5.704], [3.813, -0.007, 5.718], [0.003, 5.379, 5.723], [-0.007, 0.0, 5.7], [3.787, 4.024, 7.593], [7.617, 9.452, 7.62], [0.014, 4.026, 7.636], [3.808, 9.445, 7.644], [5.71, 8.105, 7.593], [5.707, 2.71, 7.609], [1.904, 8.093, 7.631], [1.904, 2.657, 7.599], [7.574, 10.872, 9.469], [3.79, 5.364, 9.497], [5.704, 6.67, 9.419], [7.621, 5.366, 9.575], [3.859, 10.699, 9.624], [1.899, 6.75, 9.544], [5.681, 1.392, 9.555], [1.931, 1.316, 9.555], [1.902, 3.074, 11.01], [7.54, 9.312, 11.24], [5.689, 2.943, 11.27], [2.008, 8.206, 11.348], [3.79, 4.198, 11.481], [5.546, 7.734, 11.44], [7.623, 4.142, 11.541], [3.914, 9.438, 11.552], [6.686, 9.58, 13.289], [5.389, 6.106, 13.38], [5.572, 2.028, 13.623], [1.787, 7.39, 13.641], [7.3, 7.444, 14.716], [6.349, 4.078, 14.662], [4.789, 10.858, 14.694], [3.836, 7.524, 14.78], [2.446, 3.9, 15.008], [1.114, 0.298, 15.016], [4.271, 2.505, 15.583], [1.826, 8.865, 15.599], [6.907, 1.71, 15.59], [1.724, 6.071, 15.619], [6.754, 9.672, 15.662], [4.387, 5.269, 15.677], [0.486, 3.891, 16.457], [3.047, 0.306, 16.466], [1.772, 2.097, 16.464], [6.873, 5.714, 16.512], [4.281, 9.257, 16.534], [5.584, 7.488, 16.58], [5.57, 3.419, 17.096], [0.53, 7.952, 17.126], [5.585, 0.784, 17.12], [3.002, 7.001, 17.16], [0.491, 10.646, 17.182], [3.04, 4.334, 17.191], [6.251, 9.326, 18.111], [1.149, 5.696, 18.114], [3.695, 2.108, 18.094], [2.369, 9.27, 18.106], [4.917, 5.65, 18.11], [7.462, 2.092, 18.093], [4.301, 10.624, 18.954], [6.828, 7.033, 18.942], [1.762, 3.433, 18.971], [4.323, 7.947, 18.943], [6.857, 4.343, 18.96], [1.771, 0.759, 18.966], [3.038, 5.691, 19.756], [5.578, 2.095, 19.756], [0.5, 9.286, 19.765], [1.766, 7.488, 19.76], [4.308, 3.884, 19.758], [6.845, 0.315, 19.766], [3.028, 9.732, 20.54], [5.578, 6.138, 20.537], [0.5, 2.546, 20.541], [5.583, 8.84, 20.54], [0.498, 5.239, 20.541], [3.034, 1.655, 20.543], [3.681, 7.49, 21.401], [6.216, 3.899, 21.409], [1.134, 0.306, 21.419], [7.479, 7.483, 21.406], [2.405, 3.902, 21.41], [4.927, 0.296, 21.413], [1.776, 8.836, 22.274], [4.313, 5.244, 22.272], [6.838, 1.647, 22.266], [1.767, 6.145, 22.275], [4.305, 2.546, 22.258], [6.842, 9.729, 22.264], [0.503, 3.903, 23.059], [3.033, 0.288, 23.08], [5.577, 7.488, 23.071], [6.857, 5.698, 23.069], [1.768, 2.106, 23.06], [4.29, 9.281, 23.073], [0.484, 7.934, 23.875], [3.039, 4.346, 23.87], [5.579, 0.749, 23.859], [3.049, 7.038, 23.866], [5.58, 3.451, 23.857], [0.501, 10.626, 23.875], [1.158, 5.706, 24.731], [3.68, 2.094, 24.697], [6.2, 9.296, 24.728], [4.935, 5.682, 24.722], [7.48, 2.103, 24.701], [2.388, 9.253, 24.756], [6.862, 7.055, 25.539], [1.798, 3.468, 25.592], [4.293, 10.622, 25.62], [6.84, 4.34, 25.576], [1.75, 0.747, 25.534], [4.296, 7.899, 25.633]]}}], "notes_on_the_results": {"notes": ["in cells 1 and 2 the two interfaces together are rich in the semiconductor's anions, as the search could choose among a face's endings and add atoms; a real contact with fewer to draw on could have another barrier", "in 1 of its 2 cells the two crystals have mixed, so the interface isn't abrupt: the barrier there is that of the mixed layer found, and not of the contact's own crystal and face, and the interface energy includes the heat of that reaction, as far as this thin cell and short search let it go", "the search could add or remove atoms at the chemical potentials given, as if from a reservoir, and the interface energy includes what that gained; had the two crystals been their only source, with pure elements left over, the same cells would give 2.37 J/m², or less if those elements reacted in turn", "the calculated gap is 0.2 to 0.4 eV narrower than the measured one"]}, "run_times": ["structure search with the learned potential PET-MAD, 2 runs (142 to 214 atoms): 942 to 1,063 s each on 16 vCPUs (AMD EPYC, Intel Xeon).", "r²SCAN relaxation in our DFT code, 2 runs (142 to 214 atoms): 476 to 513 s each on 16 vCPUs (AMD EPYC).", "r²SCAN single point in our DFT code (142 atoms): 932 s on 16 vCPUs (AMD EPYC).", "r²SCAN single point in our DFT code (214 atoms): 377 s on 60 vCPUs (AMD EPYC)."]}